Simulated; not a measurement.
{"case": "Sc in place of Ni at the interface of NiSi(100) on Si(111)", "method": "The results below are calculated by density functional theory, and not measured. Each follows the name of its functional. The learned potential PET-MAD relaxed 161 starting structures. From its lowest and undistorted sites, r²SCAN in our DFT code (PAW, 500 eV, Gaussian smearing of 0.1 eV) relaxed 22 to 0.02 eV/Å on a shifted 3×2 k-mesh, and gave the listed sites' values on 6×4. The slab has a dipole correction. Its two ends are held, at the distance that PET-MAD's relaxation or else the clean cell gave, unless r²SCAN's stress across it was over 0.3 GPa and so reset that. HSE06, also in our DFT code, ran on the whole cell at r²SCAN's structures. Its value is its difference from r²SCAN on 3×2, added to r²SCAN's. Taking that on 2×1 instead moves the energies and shifts that are given by up to 0.10 eV. For 3 of HSE06's sites our DFT code warned that a state with a gap or unpaired electrons might lie lower, which wasn't pursued. Band edges are the bulk crystal's in the same functional, placed in the cell by the potential at its atoms. For the lower density, only each region's lowest site, and any undistorted rival of a distorted one, were relaxed again by r²SCAN in a wider cell, with spin where they had it and values on 3×3. The meshes leave a change of under about 0.03 eV between the densities unresolved. A site has spin only where a moment is given. Nothing has spin–orbit coupling.", "check_against_measurements": "This method failed its check against measurements: r²SCAN missed 14 segregation and partition energies at silicides and germanides by 0.46 eV (root mean square), against 0.28 eV for guessing zero, though nearly all of those rest on one study each and about half weren't at equilibrium. Its shifts at the lowest site missed 22 measured changes in the effective barrier, mostly at unknown densities of dopant, by 0.26 eV, against 0.29 eV for guessing no change, and had the right sign for only 11 of the 15 that were 0.1 eV or more. No measurement tested the segregation energy from the semiconductor's interior, which site is lowest, the barriers themselves, or any value in HSE06 or at the lower density.", "numerical_checks": "In 24 cases at contacts, r²SCAN single points in VASP came within 0.08 eV of our DFT code's for one segregation energy each and any shift, and a finer k-mesh moved those by up to 0.04 eV. A longer search found no lower site for that energy but for a form of Se in Si that only a dense sheet can take. A slab thinner by a fifth moved four dopants' energies at one contact by up to 0.07 eV from the semiconductor's interior and 0.13 eV from the metal's.", "limits": "This is one ordered interface at 0 K, with one dopant atom in each cell. It has no steps, dislocations, vacancies, clusters or second phases, which can dominate a real sample, and nothing tests whether so much of the dopant would dissolve.", "interface": "Calculated figures here are r²SCAN's, unless another method is named. NiSi (MnP type, space group Pnma, with a = 5.11, b = 3.35 and c = 5.57 Å before straining) is laid with its (100) face on Si(111), and its [0 0 1] direction along the semiconductor's [1 −1 0]. The semiconductor has r²SCAN's own lattice, and the contact is strained to fit it, by +3.7% along that direction and −0.4% across it. That leaves it under a mean tension of 3.4 GPa, which a relaxed film lacks. That stress lowers a dopant's energy inside the contact by about 0.11 eV for each 5 Å³ that it adds, and does the opposite for one that shrinks the crystal. This orientation was picked because it fits a small cell, and needn't be the one in which a real film grows. The Si ends in a plane of 4 Si (a whole one has 6). The next plane has 6 Ni, and the one over it 4 Si. The bonds from the semiconductor to the contact, up to 1.2 times the sum of the covalent radii, are 22 Si–Ni of 2.15 to 2.81 Å and 8 Si–Si of 2.48 to 2.66 Å. The slab has 29 Å of the semiconductor under 15 Å of the contact. The contact's far face is held on the strained crystal's sites, and is bare. Hydrogen closes every bond of the semiconductor's far face. The learned potential PET-MAD searched over where each crystal ends and how the two lie, with single atoms of Ni and Si added or removed, and r²SCAN relaxed 10 of its lowest structures. The lowest of those was taken. Short anneals with that potential then found no lower arrangement of the same atoms. The search may have missed a lower structure, and kept only abrupt ones, so any mixing or further reaction of the two crystals is left out. The structure wasn't compared with a measured one.", "definitions": "The segregation energy is that of the cell with Sc on the lowest site found at the interface, less that with it on the lowest found in one side's interior, both in place of Ni. It is negative where the dopant prefers the interface, which reaches from about 2.2 Å under the boundary to 3.5 Å over it. The boundary is the height at which Si, below, meets NiSi. The energies in sites count from that lowest site at the interface. Every cell is neutral and has one dopant, so in an interior too the dopants form a sheet. Its carriers can pass to the other side, 1 to 2 nm away, so that reference isn't a bulk crystal's at a set Fermi level. The shift is the doped cell's barrier for electrons less the clean cell's, from the electrostatic potential at the deep atoms of each side, so that it includes any band bending in the first 1 to 2 nm. The barrier for holes changes by as much the other way. A barrier lies between the Fermi level and a band edge of bulk Si, and is negative where the Fermi level is in that band. Sc was also tried in place of Si or as an interstitial, with DFT only where the potential put that near the lowest. Sites that replace different atoms are compared at the chemical potentials that the crystals Si and NiSi set.", "warnings": ["In r²SCAN the fit leaves NiSi under a mean tension of 3.4 GPa, which can move a misfitting dopant's energy there by tenths of an eV from a relaxed film's.", "Some of these results are doubtful; see the notes after them."], "dopant_density_in_1e14_per_cm2": 1.3, "segregation_energy_eV": {"from the interior of NiSi": {"r2SCAN": -1.26, "HSE06": -1.28}}, "electron_barrier_shift_eV": {"r2SCAN": 0.08, "HSE06": 0.08}, "lowest_site_at_the_interface": {"relaxed_in": "r2SCAN", "place": "the fourth atomic layer of NiSi", "sort": "in place of Ni", "height_over_the_boundary_A": 2.6, "neighbours": "7 Si at 2.58 to 3.10 Å and 5 Ni at 2.68 to 3.22 Å", "replaces_atom": 117, "moved_off_that_site_A": 0.6, "largest_move_of_another_atom_A": 1.1}, "barriers_eV": {"r2SCAN": {"clean": {"for electrons": 0.28, "for holes": 0.49}, "doped": {"for electrons": 0.36, "for holes": 0.41}}, "HSE06": {"clean": {"for electrons": 0.46, "for holes": 0.69}, "doped": {"for electrons": 0.54, "for holes": 0.61}}}, "at_a_lower_density_in_r2SCAN": {"dopant_density_in_1e14_per_cm2": 0.65, "segregation_energy_eV": {"from the interior of NiSi": -1.34}, "electron_barrier_shift_eV": 0.01, "neighbours_at_the_interface": "4 Ni at 2.66 to 3.27 Å and 6 Si at 2.67 to 2.94 Å"}, "over_all_sorts_of_site_in_r2SCAN": {"lowest_sort": {"at the interface": "in place of Si", "inside Si": "as an interstitial", "inside NiSi": "in place of Si"}, "segregation_energy_eV": {"from the interior of Si": -2.83, "from the interior of NiSi": -1.26}, "electron_barrier_shift_eV": 0.08}, "sites": [{"relaxed_in": "r2SCAN", "place": "the interior of Si", "sort": "as an interstitial", "height_over_the_boundary_A": -14.3, "neighbours": "10 Si at 2.51 to 2.82 Å", "counts_as_the_interface": false, "energy_eV": {"r2SCAN": 2.03}, "raises_the_upper_ends_levels_against_the_lowers_by_eV": {"r2SCAN": 0.25}}, {"relaxed_in": "r2SCAN", "place": "the first atomic layer of NiSi", "sort": "in place of Ni", "height_over_the_boundary_A": 0.5, "neighbours": "8 Si at 2.51 to 2.92 Å and 3 Ni at 2.62 to 2.73 Å", "replaces_atom": 114, "counts_as_the_interface": true, "energy_eV": {"r2SCAN": 0.23}, "electron_barrier_shift_eV": {"r2SCAN": 0.04}}, {"relaxed_in": "r2SCAN", "place": "the first atomic layer of NiSi", "sort": "in place of Ni", "height_over_the_boundary_A": 0.8, "neighbours": "5 Ni at 2.52 to 3.24 Å and 8 Si at 2.58 to 3.06 Å", "replaces_atom": 124, "moved_off_that_site_A": 1.1, "largest_move_of_another_atom_A": 1.4, "counts_as_the_interface": true, "energy_eV": {"r2SCAN": 0.52}, "electron_barrier_shift_eV": {"r2SCAN": 0.01}}, {"relaxed_in": "r2SCAN", "place": "the second atomic layer of NiSi", "sort": "in place of Si", "height_over_the_boundary_A": 1.2, "neighbours": "6 Ni at 2.46 to 3.00 Å and 6 Si at 2.71 to 3.09 Å", "replaces_atom": 118, "moved_off_that_site_A": 0.7, "counts_as_the_interface": true, "energy_eV": {"r2SCAN": -0.8, "HSE06": -0.77}, "electron_barrier_shift_eV": {"r2SCAN": 0.08, "HSE06": 0.07}}, {"relaxed_in": "r2SCAN", "place": "the fourth atomic layer of NiSi", "sort": "in place of Ni", "height_over_the_boundary_A": 2.6, "neighbours": "7 Si at 2.58 to 3.10 Å and 5 Ni at 2.68 to 3.22 Å", "replaces_atom": 117, "moved_off_that_site_A": 0.6, "largest_move_of_another_atom_A": 1.1, "counts_as_the_interface": true, "energy_eV": {"r2SCAN": 0.0, "HSE06": 0.0}, "electron_barrier_shift_eV": {"r2SCAN": 0.08, "HSE06": 0.08}}, {"relaxed_in": "r2SCAN", "place": "the fourth atomic layer of NiSi", "sort": "in place of Ni", "height_over_the_boundary_A": 2.7, "neighbours": "7 Si at 2.55 to 3.27 Å and 6 Ni at 2.62 to 3.30 Å", "replaces_atom": 125, "counts_as_the_interface": true, "energy_eV": {"r2SCAN": 0.56}, "electron_barrier_shift_eV": {"r2SCAN": 0.04}}, {"relaxed_in": "r2SCAN", "place": "the interior of NiSi", "sort": "in place of Ni", "height_over_the_boundary_A": 7.9, "neighbours": "6 Si at 2.52 to 2.65 Å and 6 Ni at 2.63 to 3.28 Å", "replaces_atom": 179, "counts_as_the_interface": false, "energy_eV": {"r2SCAN": 1.26, "HSE06": 1.28}}, {"relaxed_in": "r2SCAN", "place": "the interior of NiSi", "sort": "in place of Si", "height_over_the_boundary_A": 8.9, "neighbours": "7 Ni at 2.43 to 3.22 Å and 6 Si at 2.80 to 3.18 Å", "replaces_atom": 169, "counts_as_the_interface": false, "energy_eV": {"r2SCAN": 0.58}}, {"relaxed_in": "r2SCAN", "place": "the interior of NiSi", "sort": "in place of Si", "height_over_the_boundary_A": 9.8, "neighbours": "7 Ni at 2.42 to 3.18 Å and 6 Si at 2.78 to 3.17 Å", "replaces_atom": 168, "counts_as_the_interface": false, "energy_eV": {"r2SCAN": 0.46}}], "change_in_an_electrons_potential_energy": {"about": "In r²SCAN, with the dopant on that lowest site: the median over the other atoms in slices of 4 Å, against the deep atoms of Si.", "height_over_the_boundary_A": [-29, -26, -23, -19, -14, -10, -6, -2, 2, 6, 10, 14], "eV": [0.0, 0.0, 0.0, 0.0, 0.0, 0.0, -0.01, -0.03, -0.07, -0.08, -0.08, -0.08]}, "structures": {"about": "Cartesian positions in Å, both relaxed in r²SCAN. The doped one has the lowest site at the interface, and began from PET-MAD's relaxed structure. Atoms count from 1.", "cell": [[0.0, 6.6678, 0.0], [-11.5489, 0.0, 0.0], [0.0, 0.0, 59.4635]], "boundary_z": 37.25, "held_atoms": [1, 2, 8, 9, 15, 16, 22, 23, 29, 30, 36, 37, 43, 44, 45, 46, 47, 48, 172, 176, 177, 178, 188, 192, 193, 194, 204, 208, 209, 210, 220, 224, 225, 226], "clean": ["Si -1.926 3.336 7.995", "Si -0.001 4.447 8.755", "Si 0.000 4.446 11.110", "Si -9.624 5.557 11.896", "Si -9.624 5.556 14.252", "Si -7.699 -0.001 15.038", "Si -7.698 -0.002 17.395", "Si -3.851 0.001 7.995", "Si -1.926 1.113 8.755", "Si -1.925 1.112 11.109", "Si 0.000 2.223 11.896", "Si 0.001 2.222 14.252", "Si -9.623 3.333 15.038", "Si -9.623 3.333 17.395", "Si -9.625 3.336 7.995", "Si -7.700 4.447 8.755", "Si -7.699 4.446 11.110", "Si -5.774 5.557 11.896", "Si -5.774 5.556 14.252", "Si -3.849 -0.001 15.038", "Si -3.848 -0.001 17.395", "Si -0.001 0.001 7.995", "Si -9.625 1.113 8.754", "Si -9.624 1.112 11.109", "Si -7.699 2.223 11.896", "Si -7.699 2.222 14.253", "Si -5.774 3.333 15.038", "Si -5.773 3.333 17.395", "Si -5.776 3.336 7.995", "Si -3.851 4.446 8.755", "Si -3.850 4.446 11.110", "Si -1.925 5.557 11.896", "Si -1.924 5.556 14.253", "Si 0.001 -0.001 15.039", "Si 0.001 -0.001 17.396", "Si -7.700 0.001 7.995", "Si -5.776 1.113 8.754", "Si -5.775 1.112 11.109", "Si -3.850 2.223 11.896", "Si -3.849 2.222 14.252", "Si -1.924 3.333 15.038", "Si -1.923 3.332 17.395", "H -1.925 3.336 6.500", "H -3.851 0.001 6.500", "H -9.625 3.336 6.500", "H -0.001 0.001 6.500", "H -5.775 3.336 6.500", "H -7.700 0.001 6.500", "Si -5.773 1.109 18.181", "Si -5.772 1.109 20.538", "Si -3.848 2.220 21.323", "Si -3.848 2.220 23.680", "Si -1.922 3.327 24.465", "Si -1.921 3.324 26.821", "Si 0.000 4.438 27.602", "Si -0.004 4.434 29.955", "Si -9.640 5.555 30.729", "Si -7.698 4.443 18.182", "Si -7.697 4.443 20.540", "Si -5.771 5.554 21.324", "Si -5.770 5.553 23.682", "Si -3.845 -0.002 24.468", "Si -3.843 -0.001 26.825", "Si -1.919 1.106 27.626", "Si -1.918 1.105 29.992", "Si -11.525 2.216 30.754", "Si -1.923 1.110 18.182", "Si -1.922 1.109 20.540", "Si 0.003 2.220 21.324", "Si 0.005 2.219 23.682", "Si -9.619 3.332 24.468", "Si -9.617 3.333 26.825", "Si -7.693 4.440 27.626", "Si -7.692 4.438 29.992", "Si -5.751 5.550 30.754", "Si -3.848 4.444 18.181", "Si -3.847 4.443 20.538", "Si -1.922 5.553 21.325", "Si -1.921 5.552 23.683", "Si 0.003 -0.003 24.470", "Si 0.004 -0.003 26.828", "Si -9.615 1.109 27.602", "Si -9.611 1.109 29.956", "Si -7.690 2.209 30.774", "Si -9.622 1.110 18.181", "Si -9.621 1.109 20.538", "Si -7.697 2.220 21.325", "Si -7.696 2.219 23.683", "Si -5.772 3.331 24.470", "Si -5.771 3.331 26.828", "Si -3.840 4.443 27.602", "Si -3.836 4.443 29.956", "Si -1.916 5.542 30.774", "Si 0.001 4.443 18.181", "Si 0.002 4.443 20.538", "Si -9.623 5.554 21.323", "Si -9.622 5.554 23.680", "Si -7.696 6.661 24.465", "Si -7.695 6.658 26.821", "Si -5.774 1.105 27.602", "Si -5.779 1.100 29.955", "Si -3.865 2.221 30.729", "Si -5.723 5.563 33.114", "Si -3.809 0.041 33.926", "Si -3.752 0.102 36.298", "Si -1.905 5.570 33.146", "Si -11.536 0.029 33.949", "Si -0.270 6.629 36.321", "Si -9.557 1.092 36.722", "Si -3.871 2.226 33.078", "Si -1.921 3.293 33.814", "Si -2.035 2.797 36.078", "Si -0.111 4.288 36.748", "Ni -4.299 2.377 37.747", "Ni -4.572 5.535 40.180", "Ni -4.883 6.060 42.744", "Ni -4.939 2.685 40.264", "Si -5.640 4.165 38.643", "Si -2.778 2.322 39.476", "Si -3.789 4.122 41.840", "Si -6.638 5.790 41.185", "Ni -4.554 2.147 42.814", "Ni -7.732 4.339 37.552", "Ni -7.701 0.414 38.001", "Ni -7.431 3.785 40.186", "Ni -7.772 4.379 42.744", "Ni -7.734 1.077 40.351", "Si -8.592 2.424 38.637", "Si -5.672 0.736 39.204", "Si -6.658 2.459 41.898", "Si -9.557 4.107 41.176", "Ni -7.460 0.475 42.821", "Si -11.497 2.229 33.114", "Si -9.583 3.375 33.926", "Si -9.526 3.436 36.298", "Si -7.679 2.236 33.146", "Si -5.762 3.363 33.949", "Si -6.045 3.295 36.321", "Si -3.783 4.426 36.722", "Si -9.645 5.560 33.078", "Si -7.696 6.626 33.814", "Si -7.810 6.131 36.078", "Si -5.885 0.954 36.748", "Ni -10.074 5.711 37.747", "Ni -10.347 2.201 40.180", "Ni -10.658 2.727 42.744", "Ni -10.714 6.019 40.264", "Si -11.414 0.832 38.643", "Si -8.553 5.656 39.475", "Si -9.564 0.789 41.840", "Si -0.864 2.457 41.185", "Ni -10.329 5.480 42.814", "Ni -1.957 1.005 37.552", "Ni -1.926 3.748 38.001", "Ni -1.656 0.451 40.186", "Ni -1.997 1.046 42.744", "Ni -1.960 4.411 40.351", "Si -2.818 5.757 38.637", "Si -11.446 4.070 39.204", "Si -0.883 5.793 41.898", "Si -3.782 0.774 41.176", "Ni -1.685 3.809 42.821", "Ni -7.444 3.816 45.297", "Ni -7.772 4.391 47.810", "Ni -7.776 1.056 45.346", "Si -8.560 2.419 43.704", "Si -5.678 0.750 44.392", "Si -6.656 2.450 46.931", "Si -9.545 4.122 46.233", "Ni -7.448 0.480 47.877", "Ni -7.434 3.799 50.319", "Ni -7.769 4.382 52.898", "Ni -7.778 1.063 50.393", "Si -8.561 2.415 48.752", "Si -5.670 0.744 49.481", "Si -6.653 2.451 52.013", "Si -9.540 4.118 51.316", "Ni -7.439 0.478 52.964", "Ni -4.559 5.482 45.276", "Ni -4.886 6.061 47.808", "Ni -4.886 2.722 45.352", "Si -5.673 4.082 43.699", "Si -2.786 2.410 44.392", "Si -3.771 4.124 46.928", "Si -6.659 5.791 46.233", "Ni -4.556 2.151 47.876", "Ni -4.547 5.467 50.323", "Ni -4.881 6.049 52.898", "Ni -4.890 2.730 50.392", "Si -5.669 4.084 48.750", "Si -2.783 2.410 49.483", "Si -3.766 4.118 52.013", "Si -6.653 5.785 51.316", "Ni -4.552 2.145 52.964", "Ni -10.333 2.148 45.276", "Ni -10.661 2.727 47.808", "Ni -10.661 6.056 45.352", "Si -11.448 0.748 43.699", "Si -8.561 5.744 44.392", "Si -9.546 0.790 46.928", "Si -0.884 2.457 46.233", "Ni -10.331 5.485 47.876", "Ni -10.322 2.133 50.323", "Ni -10.656 2.715 52.898", "Ni -10.665 6.064 50.392", "Si -11.443 0.750 48.750", "Si -8.557 5.744 49.483", "Si -9.540 0.784 52.013", "Si -0.879 2.451 51.316", "Ni -10.326 5.479 52.964", "Ni -1.670 0.482 45.297", "Ni -1.997 1.058 47.810", "Ni -2.001 4.390 45.346", "Si -2.786 5.753 43.704", "Si -11.452 4.084 44.392", "Si -0.882 5.784 46.931", "Si -3.770 0.788 46.233", "Ni -1.674 3.814 47.878", "Ni -1.659 0.465 50.319", "Ni -1.994 1.048 52.898", "Ni -2.004 4.397 50.393", "Si -2.786 5.749 48.752", "Si -11.445 4.078 49.481", "Si -0.879 5.785 52.013", "Si -3.766 0.784 51.316", "Ni -1.665 3.812 52.964"], "doped": ["Si -1.926 3.336 7.901", "Si -0.001 4.447 8.662", "Si -0.012 4.425 11.016", "Si -9.637 5.534 11.801", "Si -9.646 5.516 14.157", "Si -7.722 -0.044 14.942", "Si -7.731 -0.061 17.299", "Si -3.851 0.001 7.902", "Si -1.926 1.113 8.661", "Si -1.937 1.091 11.015", "Si -0.013 2.199 11.801", "Si -0.022 2.182 14.157", "Si -9.647 3.291 14.943", "Si -9.656 3.273 17.299", "Si -9.625 3.336 7.901", "Si -7.700 4.447 8.662", "Si -7.711 4.425 11.016", "Si -5.788 5.534 11.801", "Si -5.796 5.516 14.157", "Si -3.873 -0.044 14.943", "Si -3.882 -0.061 17.300", "Si -0.001 0.001 7.902", "Si -9.625 1.113 8.661", "Si -9.636 1.091 11.015", "Si -7.712 2.199 11.801", "Si -7.721 2.182 14.157", "Si -5.798 3.291 14.943", "Si -5.807 3.273 17.299", "Si -5.775 3.336 7.901", "Si -3.851 4.446 8.662", "Si -3.862 4.425 11.016", "Si -1.938 5.534 11.801", "Si -1.947 5.516 14.157", "Si -0.023 -0.043 14.943", "Si -0.032 -0.061 17.300", "Si -7.700 0.001 7.902", "Si -5.776 1.113 8.661", "Si -5.787 1.091 11.015", "Si -3.863 2.199 11.802", "Si -3.872 2.182 14.157", "Si -1.948 3.290 14.943", "Si -1.957 3.272 17.299", "H -1.925 3.336 6.406", "H -3.851 0.001 6.407", "H -9.625 3.336 6.406", "H -0.001 0.001 6.407", "H -5.775 3.336 6.407", "H -7.700 0.001 6.407", "Si -5.808 1.047 18.084", "Si -5.817 1.030 20.441", "Si -3.893 2.137 21.227", "Si -3.903 2.119 23.583", "Si -1.978 3.223 24.366", "Si -1.985 3.201 26.722", "Si -0.069 4.315 27.506", "Si -0.082 4.292 29.861", "Si -9.717 5.413 30.623", "Si -7.732 4.381 18.085", "Si -7.741 4.364 20.442", "Si -5.817 5.473 21.227", "Si -5.825 5.456 23.584", "Si -3.901 -0.106 24.372", "Si -3.908 -0.123 26.731", "Si -1.987 0.981 27.531", "Si -1.997 0.960 29.897", "Si -11.615 2.075 30.671", "Si -1.958 1.047 18.085", "Si -1.967 1.029 20.442", "Si -0.042 2.137 21.226", "Si -0.050 2.119 23.583", "Si -9.677 3.231 24.368", "Si -9.685 3.215 26.725", "Si -7.761 4.323 27.517", "Si -7.767 4.307 29.877", "Si -5.821 5.417 30.628", "Si -3.883 4.381 18.085", "Si -3.892 4.363 20.441", "Si -1.968 5.470 21.227", "Si -1.978 5.451 23.584", "Si -0.056 -0.106 24.369", "Si -0.067 -0.125 26.726", "Si -9.692 0.988 27.500", "Si -9.703 0.971 29.853", "Si -7.782 2.073 30.643", "Si -9.657 1.047 18.084", "Si -9.665 1.030 20.441", "Si -7.742 2.138 21.228", "Si -7.750 2.121 23.585", "Si -5.826 3.232 24.370", "Si -5.833 3.216 26.727", "Si -3.902 4.317 27.511", "Si -3.904 4.294 29.867", "Si -1.989 5.399 30.693", "Si -0.033 4.381 18.084", "Si -0.042 4.363 20.441", "Si -9.668 5.472 21.226", "Si -9.678 5.455 23.582", "Si -7.754 6.562 24.366", "Si -7.764 6.545 26.722", "Si -5.840 0.989 27.498", "Si -5.854 0.970 29.849", "Si -3.939 2.068 30.653", "Si -5.796 5.398 32.975", "Si -3.892 -0.159 33.867", "Si -3.816 -0.049 36.254", "Si -1.977 5.403 33.071", "Si -11.599 -0.135 33.865", "Si -0.280 6.467 36.241", "Si -9.535 0.945 36.707", "Si -3.962 2.046 33.010", "Si -2.026 3.133 33.770", "Si -2.147 2.613 36.043", "Si -0.245 4.140 36.759", "Ni -4.091 2.040 37.392", "Ni -4.456 5.712 40.251", "Ni -4.863 6.154 42.755", "Sc -4.955 3.114 39.852", "Si -6.106 5.108 38.567", "Si -2.627 2.118 39.357", "Si -3.708 4.294 41.958", "Si -6.586 5.756 41.172", "Ni -4.572 2.282 42.777", "Ni -7.928 4.266 37.386", "Ni -7.583 0.224 37.933", "Ni -7.517 3.837 40.146", "Ni -7.796 4.397 42.733", "Ni -7.645 1.084 40.289", "Si -8.544 2.330 38.577", "Si -5.547 0.732 39.042", "Si -6.722 2.482 41.901", "Si -9.598 4.106 41.138", "Ni -7.451 0.464 42.789", "Si -11.602 2.072 33.038", "Si -9.683 3.215 33.829", "Si -9.662 3.279 36.202", "Si -7.784 2.089 33.000", "Si -5.876 3.199 33.793", "Si -6.182 3.270 36.133", "Si -4.277 4.372 37.096", "Si -9.721 5.401 32.972", "Si -7.761 6.482 33.657", "Si -7.829 6.052 35.921", "Si -5.964 0.964 36.491", "Ni -10.165 5.586 37.722", "Ni -10.335 2.163 40.143", "Ni -10.645 2.717 42.726", "Ni -10.759 5.995 40.267", "Si -11.361 0.768 38.583", "Si -8.651 5.690 39.470", "Si -9.523 0.765 41.774", "Si -0.842 2.433 41.166", "Ni -10.316 5.480 42.808", "Ni -1.867 0.864 37.480", "Ni -2.181 3.712 37.926", "Ni -1.544 0.362 40.206", "Ni -1.962 1.075 42.764", "Ni -2.009 4.335 40.325", "Si -2.749 5.770 38.669", "Si -11.513 4.024 39.188", "Si -0.877 5.761 41.920", "Si -3.705 0.946 41.165", "Ni -1.632 3.801 42.832", "Ni -7.437 3.833 45.285", "Ni -7.764 4.407 47.810", "Ni -7.773 1.073 45.345", "Si -8.548 2.411 43.682", "Si -5.674 0.817 44.382", "Si -6.645 2.465 46.920", "Si -9.530 4.134 46.235", "Ni -7.442 0.492 47.879", "Ni -7.429 3.805 50.322", "Ni -7.768 4.382 52.898", "Ni -7.776 1.070 50.394", "Si -8.549 2.427 48.752", "Si -5.667 0.754 49.482", "Si -6.653 2.451 52.013", "Si -9.540 4.118 51.316", "Ni -7.439 0.478 52.964", "Ni -4.547 5.523 45.277", "Ni -4.883 6.079 47.812", "Ni -4.876 2.771 45.323", "Si -5.689 4.163 43.686", "Si -2.778 2.436 44.397", "Si -3.765 4.145 46.921", "Si -6.648 5.815 46.228", "Ni -4.552 2.166 47.877", "Ni -4.547 5.472 50.325", "Ni -4.881 6.049 52.898", "Ni -4.889 2.738 50.396", "Si -5.662 4.094 48.748", "Si -2.780 2.420 49.481", "Si -3.766 4.118 52.013", "Si -6.653 5.785 51.316", "Ni -4.552 2.145 52.964", "Ni -10.310 2.153 45.269", "Ni -10.647 2.738 47.811", "Ni -10.649 6.064 45.352", "Si -11.416 0.751 43.701", "Si -8.554 5.761 44.388", "Si -9.539 0.798 46.933", "Si -0.866 2.474 46.237", "Ni -10.321 5.493 47.880", "Ni -10.318 2.138 50.325", "Ni -10.656 2.715 52.898", "Ni -10.661 6.071 50.395", "Si -11.437 0.761 48.753", "Si -8.552 5.751 49.485", "Si -9.540 0.784 52.013", "Si -0.879 2.451 51.316", "Ni -10.326 5.479 52.964", "Ni -1.656 0.506 45.298", "Ni -1.993 1.071 47.809", "Ni -1.978 4.410 45.357", "Si -2.760 5.792 43.726", "Si -11.425 4.079 44.397", "Si -0.873 5.802 46.938", "Si -3.768 0.818 46.236", "Ni -1.663 3.828 47.881", "Ni -1.656 0.472 50.321", "Ni -1.994 1.048 52.898", "Ni -2.000 4.404 50.392", "Si -2.783 5.758 48.750", "Si -11.440 4.085 49.484", "Si -0.879 5.785 52.013", "Si -3.766 0.784 51.316", "Ni -1.665 3.812 52.964"]}, "notes_on_the_results": {"warnings": ["At the interface r²SCAN puts Sc 0.80 eV lower in place of Si, so the main values aren't those of its lowest site.", "Inside NiSi, r²SCAN puts Sc 0.81 eV lower in place of Si, so the main value from there isn't counted from its lowest site."]}, "run_times": ["r²SCAN relaxation in our DFT code, 29 runs (226 to 227 atoms): 265 to 848 s each on 16 vCPUs (AMD EPYC, Intel Xeon).", "search of the dopant's sites with the learned potential PET-MAD (226 atoms): 1,301 s on 16 vCPUs (AMD EPYC).", "r²SCAN single point in our DFT code, 20 runs (2 to 227 atoms): 3 to 1,011 s each on 16 vCPUs (AMD EPYC).", "run in our DFT code that needed a larger machine (227 atoms): 473 s on 16 vCPUs (AMD EPYC).", "r²SCAN single point in our DFT code, 5 runs (227 to 452 atoms): 336 to 867 s each on 32 vCPUs (AMD EPYC).", "HSE06 single point in our DFT code, 4 runs (226 atoms): 446 to 580 s each on 32 vCPUs (AMD EPYC).", "HSE06 single point in our DFT code, 5 runs (2 to 226 atoms): 7 to 470 s each on 16 vCPUs (AMD EPYC).", "HSE06 single point in our DFT code (8 atoms): 54 s on 16 vCPUs (AMD EPYC).", "HSE06 single point in our DFT code, 3 runs (226 atoms): 6,158 to 13,663 s each on 60 vCPUs (Intel Xeon).", "r²SCAN relaxation in our DFT code, 4 runs (452 atoms): 756 to 2,105 s each on 32 vCPUs (AMD EPYC).", "r²SCAN band edges of a bulk crystal in our DFT code, 2 runs (2 atoms): 5 s each on 16 vCPUs (AMD EPYC).", "HSE06 band edges of a bulk crystal in our DFT code (2 atoms): 7 s on 16 vCPUs (AMD EPYC)."]}